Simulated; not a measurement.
{"material": "monolayer PtS₂ on IrO₂(110)", "family": "contacts to monolayer semiconductors", "design": {"channel": "PtS2", "contact": "IrO2", "face": null}, "system": "monolayer PtS₂ on IrO₂(110)", "channel": "PtS₂", "contact": "IrO₂", "contact_structure": "rutile", "contact_face": "(110)", "method": "One unstrained sheet on a slab of the contact, relaxed in r²SCAN+rVV10 by our DFT code, with 0.1 eV of Gaussian smearing, from a structure that the learned potential PET-MAD had chosen and relaxed. The free sheet's HSE06 band edges, with spin–orbit shifts from r²SCAN in VASP, are placed by the electrostatic potential at the sheet's innermost atoms. The values are the cells' weighted mean.", "check_against_measurements": {"summary": "Against published spectra of 18 monolayers on clean conductors (such as those of Bruix et al.), hole barriers were 0.20 eV off (root mean square, and 0.64 at worst), and the change from one channel to another 0.13 eV off, while three monolayer transistors' electron barriers (Xing et al. and Liu et al.) were 0.16 to 0.63 eV under the calculated ones. The change from one contact to another is much less sure: in those spectra it was 0.23 eV off, no better than predicting no change (0.20), and in devices, mostly of thicker flakes that were calculated as one sheet, it was 0.34 eV off against 0.42, a gain that rests on one laboratory's series, with only 5 of 14 large calculated changes measured at half their size or more. One more measured contact gave no result, as its relaxation didn't settle. A later comparison, with one spectrum each of MoSSe, WSSe, PtTe₂, phosphorene, arsenene and PbI₂ (such as that of Sakano et al.), was worse: their hole barriers were 0.38 eV off (0.73 for phosphorene), and a change of channel 0.41 eV, against 0.73 for predicting none. Beyond those, only the dichalcogenides of Mo and W, PtSe₂, InSe and GaSe were compared. The other properties, the metallic compounds and most of the other contacts weren't.", "properties": {"electron barrier": {"bar": "missed, with an error of 0.23 eV in a change of contact in spectra, against 0.20 for predicting no change, though it met the bar in devices and, over all the spectra, for a change of channel", "least_change_taken_as_resolved": "0.45 eV"}, "hole barrier": {"bar": "missed, with an error of 0.23 eV in a change of contact in spectra, against 0.20 for predicting no change, though it met the bar in devices and, over all the spectra, for a change of channel", "least_change_taken_as_resolved": "0.45 eV"}}, "failed": {"a barrier's change between two contacts, against spectra": "an error in a change of 0.23 eV, against a bar of 0.40 and 0.20 for predicting no change, though it beat that against devices"}}, "limits": "This is an ideal, clean and static contact to an undoped sheet, unlike a metal that is evaporated straight onto one. The free sheet's edges are moved rigidly, which leaves out the contact's screening of the gap and the mixing of their states. Barriers read from transistors can be far lower. Only pure Fe, Co and Ni have spin, and no charge density wave is looked for, though a contact's free top layer can relax into one. The sheet can shift one thin slab's work function by up to about 0.3 eV.", "definitions": "The electron barrier is the sheet's conduction edge less the Fermi level, and the hole barrier the Fermi level less its valence edge. The spacing is between the two facing planes of atoms. The work of separation parts the two without letting either relax.", "free_sheet": {"structure": "1T", "lattice_A": [3.523, 3.523], "ionisation_energy_eV": 6.964, "electron_affinity_eV": 4.313}, "values": {"electron_barrier_eV": 1.434, "hole_barrier_eV": 1.217, "work_function_of_slab_underside_eV": 5.98, "vacuum_level_change_on_adding_sheet_eV": -0.239, "rigid_work_of_separation_J_per_m2": 0.47, "spacing_between_outer_planes_A": 2.202}, "cells": [{"contact_thickness": "9 planes", "contact_strains": [-0.0251, -0.0344], "area_A2": 75.25, "weight": 0.5, "values": {"electron_barrier_eV": 1.45, "hole_barrier_eV": 1.2, "work_function_of_slab_underside_eV": 5.998, "vacuum_level_change_on_adding_sheet_eV": -0.24, "rigid_work_of_separation_J_per_m2": 0.467, "spacing_between_outer_planes_A": 2.206}, "largest_force_eV_per_A": 0.021, "structure_from_learned_potential": {"cell_A": [[0.0, 6.103, 0.0], [-12.331, -3.051, 0.0], [0.0, 0.0, 27.697]], "symbols": ["Pt", "S", "S", "Pt", "S", "S", "Pt", "S", "S", "Pt", "S", "S", "Pt", "S", "S", "Pt", "S", "S", "Pt", "S", "S", "O", "O", "O", "O", "O", "O", "O", "O", "O", "O", "O", "O", "Ir", "Ir", "Ir", "Ir", "Ir", "Ir", "Ir", "Ir", "O", "O", "O", "O", "O", "O", "O", "O", "O", "O", "O", "O", "O", "O", "O", "O", "Ir", "Ir", "Ir", "Ir", "Ir", "Ir", "Ir", "Ir", "O", "O", "O", "O", "O", "O", "O", "O", "O", "O", "O", "O", "O", "O", "O", "O", "Ir", "Ir", "Ir", "Ir", "Ir", "Ir", "Ir", "Ir", "O", "O", "O", "O"], "positions_A": [[-22.489, 3.753, 19.449], [-22.51, 5.784, 20.697], [-20.747, 4.777, 18.18], [-18.966, 3.753, 19.421], [-18.951, 5.799, 20.676], [-17.194, 4.768, 18.177], [-20.73, 6.804, 19.448], [-20.71, 8.836, 20.695], [-18.988, 7.82, 18.226], [-15.444, 3.751, 19.415], [-15.446, 5.774, 20.663], [-13.691, 4.768, 18.178], [-17.207, 6.802, 19.41], [-17.215, 8.839, 20.667], [-15.443, 7.825, 18.134], [-11.922, 3.753, 19.424], [-11.937, 5.799, 20.68], [-10.143, 4.777, 18.183], [-13.681, 6.802, 19.413], [-13.675, 8.839, 20.669], [-11.9, 7.821, 18.23], [-0.029, 0.001, 15.853], [-6.158, 0.001, 15.854], [0.008, 3.053, 15.862], [-6.2, 3.052, 15.862], [-1.9, 4.569, 14.672], [-8.066, -1.527, 14.701], [-1.901, 1.522, 14.716], [-8.066, 1.517, 14.68], [-10.441, 1.524, 14.711], [-4.276, 4.568, 14.685], [-10.442, -1.534, 14.694], [-4.275, 1.522, 14.73], [-3.088, -0.006, 14.622], [-9.258, -0.005, 14.61], [-3.088, 3.045, 14.608], [-9.25, 3.046, 14.612], [-0.006, 4.576, 14.658], [-6.17, -1.526, 14.658], [-0.004, 1.527, 14.662], [-6.172, 1.526, 14.661], [0.0, 0.0, 13.369], [-6.166, 0.0, 13.369], [0.0, 3.051, 13.369], [-6.166, 3.051, 13.369], [-9.249, 3.051, 12.671], [-3.083, 0.0, 12.671], [-9.249, 0.0, 12.671], [-3.083, 3.051, 12.671], [-11.152, 1.526, 11.413], [-4.987, 4.577, 11.413], [-11.152, -1.526, 11.413], [-4.987, 1.526, 11.413], [-7.345, 1.526, 11.413], [-1.179, 4.577, 11.413], [-7.345, -1.526, 11.413], [-1.179, 1.526, 11.413], [0.0, 0.0, 11.414], [-6.166, 0.0, 11.414], [0.0, 3.051, 11.414], [-6.166, 3.051, 11.414], [-9.249, 1.526, 11.414], [-3.083, 4.577, 11.414], [-9.249, -1.526, 11.414], [-3.083, 1.526, 11.414], [-9.249, 3.051, 10.152], [-3.083, 0.0, 10.152], [-9.249, 0.0, 10.152], [-3.083, 3.051, 10.152], [-6.166, 3.051, 9.472], [-12.332, 3.051, 9.472], [-6.166, 0.0, 9.472], [-12.332, 0.0, 9.472], [-8.07, 1.526, 8.102], [-1.904, 4.577, 8.102], [-8.07, -1.526, 8.102], [-1.904, 1.526, 8.102], [-4.262, 1.526, 8.102], [-10.428, 1.526, 8.102], [-4.262, 4.577, 8.102], [-10.428, -1.526, 8.102], [-9.249, 3.051, 8.193], [-3.083, 0.0, 8.193], [-9.249, 0.0, 8.193], [-3.083, 3.051, 8.193], [-6.166, 1.526, 8.193], [-12.332, 1.526, 8.193], [-6.166, 4.577, 8.193], [-12.332, -1.526, 8.193], [-6.166, 3.051, 7.0], [-12.332, 3.051, 7.0], [-6.166, 0.0, 7.0], [-12.332, 0.0, 7.0]]}, "structure_after_dft": {"cell_A": [[0.0, 6.103, 0.0], [-12.331, -3.051, 0.0], [0.0, 0.0, 27.697]], "symbols": ["Pt", "S", "S", "Pt", "S", "S", "Pt", "S", "S", "Pt", "S", "S", "Pt", "S", "S", "Pt", "S", "S", "Pt", "S", "S", "O", "O", "O", "O", "O", "O", "O", "O", "O", "O", "O", "O", "Ir", "Ir", "Ir", "Ir", "Ir", "Ir", "Ir", "Ir", "O", "O", "O", "O", "O", "O", "O", "O", "O", "O", "O", "O", "O", "O", "O", "O", "Ir", "Ir", "Ir", "Ir", "Ir", "Ir", "Ir", "Ir", "O", "O", "O", "O", "O", "O", "O", "O", "O", "O", "O", "O", "O", "O", "O", "O", "Ir", "Ir", "Ir", "Ir", "Ir", "Ir", "Ir", "Ir", "O", "O", "O", "O"], "positions_A": [[-22.488, 3.75, 19.363], [-22.515, 5.781, 20.603], [-20.753, 4.774, 18.082], [-18.963, 3.75, 19.32], [-18.944, 5.791, 20.58], [-17.18, 4.768, 18.083], [-20.728, 6.801, 19.362], [-20.699, 8.833, 20.601], [-19.001, 7.815, 18.128], [-15.442, 3.753, 19.333], [-15.444, 5.782, 20.561], [-13.701, 4.769, 18.085], [-17.208, 6.802, 19.311], [-17.219, 8.835, 20.569], [-15.44, 7.827, 18.034], [-11.921, 3.749, 19.325], [-11.938, 5.792, 20.584], [-10.132, 4.774, 18.085], [-13.676, 6.802, 19.316], [-13.666, 8.835, 20.573], [-11.886, 7.815, 18.133], [-0.038, 0.011, 15.879], [-6.127, 0.009, 15.879], [0.021, 3.044, 15.89], [-6.19, 3.044, 15.889], [-1.893, 4.568, 14.702], [-8.058, -1.528, 14.725], [-1.893, 1.522, 14.711], [-8.057, 1.516, 14.696], [-10.441, 1.524, 14.725], [-4.274, 4.569, 14.699], [-10.442, -1.534, 14.697], [-4.275, 1.523, 14.709], [-3.084, -0.01, 14.654], [-9.254, -0.008, 14.65], [-3.084, 3.045, 14.644], [-9.246, 3.044, 14.651], [-0.003, 4.576, 14.682], [-6.165, -1.527, 14.681], [-0.001, 1.525, 14.677], [-6.166, 1.525, 14.677], [0.0, 0.0, 13.404], [-6.166, 0.0, 13.404], [0.0, 3.051, 13.404], [-6.166, 3.051, 13.404], [-9.249, 3.051, 12.718], [-3.083, 0.0, 12.718], [-9.249, 0.0, 12.718], [-3.083, 3.051, 12.718], [-11.152, 1.526, 11.44], [-4.987, 4.577, 11.44], [-11.152, -1.526, 11.44], [-4.987, 1.526, 11.44], [-7.345, 1.526, 11.44], [-1.179, 4.577, 11.44], [-7.345, -1.526, 11.44], [-1.179, 1.526, 11.44], [0.0, 0.0, 11.442], [-6.166, 0.0, 11.442], [0.0, 3.051, 11.442], [-6.166, 3.051, 11.442], [-9.249, 1.526, 11.442], [-3.083, 4.577, 11.442], [-9.249, -1.526, 11.442], [-3.083, 1.526, 11.442], [-9.249, 3.051, 10.16], [-3.083, 0.0, 10.16], [-9.249, 0.0, 10.16], [-3.083, 3.051, 10.16], [-6.166, 3.051, 9.488], [-12.332, 3.051, 9.488], [-6.166, 0.0, 9.488], [-12.332, 0.0, 9.488], [-8.07, 1.526, 8.148], [-1.904, 4.577, 8.148], [-8.07, -1.526, 8.148], [-1.904, 1.526, 8.148], [-4.262, 1.526, 8.148], [-10.428, 1.526, 8.148], [-4.262, 4.577, 8.148], [-10.428, -1.526, 8.148], [-9.249, 3.051, 8.222], [-3.083, 0.0, 8.222], [-9.249, 0.0, 8.222], [-3.083, 3.051, 8.222], [-6.166, 1.526, 8.222], [-12.332, 1.526, 8.222], [-6.166, 4.577, 8.222], [-12.332, -1.526, 8.222], [-6.166, 3.051, 7.015], [-12.332, 3.051, 7.015], [-6.166, 0.0, 7.015], [-12.332, 0.0, 7.015]]}}, {"contact_thickness": "12 planes", "contact_strains": [-0.0251, -0.0344], "area_A2": 75.25, "weight": 0.5, "values": {"electron_barrier_eV": 1.417, "hole_barrier_eV": 1.233, "work_function_of_slab_underside_eV": 5.962, "vacuum_level_change_on_adding_sheet_eV": -0.238, "rigid_work_of_separation_J_per_m2": 0.473, "spacing_between_outer_planes_A": 2.198}, "largest_force_eV_per_A": 0.014, "structure_from_learned_potential": {"cell_A": [[0.0, 6.103, 0.0], [-12.331, -3.051, 0.0], [0.0, 0.0, 30.92]], "symbols": ["Pt", "S", "S", "Pt", "S", "S", "Pt", "S", "S", "Pt", "S", "S", "Pt", "S", "S", "Pt", "S", "S", "Pt", "S", "S", "O", "O", "O", "O", "O", "O", "O", "O", "O", "O", "O", "O", "Ir", "Ir", "Ir", "Ir", "Ir", "Ir", "Ir", "Ir", "O", "O", "O", "O", "O", "O", "O", "O", "O", "O", "O", "O", "O", "O", "O", "O", "Ir", "Ir", "Ir", "Ir", "Ir", "Ir", "Ir", "Ir", "O", "O", "O", "O", "O", "O", "O", "O", "O", "O", "O", "O", "O", "O", "O", "O", "Ir", "Ir", "Ir", "Ir", "Ir", "Ir", "Ir", "Ir", "O", "O", "O", "O", "O", "O", "O", "O", "Ir", "Ir", "Ir", "Ir", "Ir", "Ir", "Ir", "Ir", "O", "O", "O", "O", "O", "O", "O", "O", "O", "O", "O", "O"], "positions_A": [[-17.217, 3.736, 22.627], [-17.223, 5.773, 23.884], [-15.452, 4.758, 21.35], [-13.691, 3.736, 22.632], [-13.687, 5.773, 23.888], [-11.909, 4.756, 21.452], [-15.454, 6.787, 22.63], [-15.456, 8.81, 23.879], [-13.699, 7.805, 21.396], [-10.168, 3.739, 22.672], [-10.188, 5.771, 23.92], [-8.426, 4.763, 21.403], [-11.932, 6.79, 22.646], [-11.948, 8.836, 23.902], [-10.154, 7.814, 21.407], [-6.644, 3.739, 22.641], [-6.627, 5.784, 23.896], [-4.874, 4.753, 21.395], [-8.409, 6.79, 22.67], [-8.388, 8.822, 23.917], [-6.668, 7.807, 21.446], [0.004, 0.002, 19.083], [-6.201, 0.001, 19.082], [-0.029, 3.052, 19.074], [-6.162, 3.052, 19.075], [-1.902, 4.574, 17.931], [-8.067, -1.533, 17.892], [-1.901, 1.518, 17.885], [-8.068, 1.525, 17.915], [-10.442, 1.518, 17.911], [-4.276, 4.574, 17.948], [-10.442, -1.527, 17.927], [-4.277, 1.517, 17.9], [-3.089, -0.006, 17.822], [-9.251, -0.004, 17.824], [-3.09, 3.046, 17.834], [-9.258, 3.048, 17.822], [-0.005, 4.578, 17.882], [-6.174, -1.525, 17.882], [-0.007, 1.525, 17.878], [-6.171, 1.525, 17.878], [0.0, 0.0, 16.592], [-6.166, 0.0, 16.592], [0.0, 3.051, 16.592], [-6.166, 3.051, 16.592], [-9.249, 3.051, 15.878], [-3.083, 0.0, 15.878], [-9.249, 0.0, 15.878], [-3.083, 3.051, 15.878], [-11.152, 1.526, 14.637], [-4.987, 4.577, 14.637], [-11.152, -1.526, 14.637], [-4.987, 1.526, 14.637], [-7.345, 1.526, 14.637], [-1.179, 4.577, 14.637], [-7.345, -1.526, 14.637], [-1.179, 1.526, 14.637], [0.0, 0.0, 14.638], [-6.166, 0.0, 14.638], [0.0, 3.051, 14.638], [-6.166, 3.051, 14.638], [-9.249, 1.526, 14.638], [-3.083, 4.577, 14.638], [-9.249, -1.526, 14.638], [-3.083, 1.526, 14.638], [-9.249, 3.051, 13.366], [-3.083, 0.0, 13.366], [-9.249, 0.0, 13.366], [-3.083, 3.051, 13.366], [-6.166, 3.051, 12.681], [-12.332, 3.051, 12.681], [-6.166, 0.0, 12.681], [-12.332, 0.0, 12.681], [-8.07, 1.526, 11.406], [-1.904, 4.577, 11.406], [-8.07, -1.526, 11.406], [-1.904, 1.526, 11.406], [-4.262, 1.526, 11.406], [-10.428, 1.526, 11.406], [-4.262, 4.577, 11.406], [-10.428, -1.526, 11.406], [-9.249, 3.051, 11.408], [-3.083, 0.0, 11.408], [-9.249, 0.0, 11.408], [-3.083, 3.051, 11.408], [-6.166, 1.526, 11.408], [-12.332, 1.526, 11.408], [-6.166, 4.577, 11.408], [-12.332, -1.526, 11.408], [-6.166, 3.051, 10.162], [-12.332, 3.051, 10.162], [-6.166, 0.0, 10.162], [-12.332, 0.0, 10.162], [-3.083, 3.051, 9.469], [-9.249, 3.051, 9.469], [-3.083, 0.0, 9.469], [-9.249, 0.0, 9.469], [-6.166, 3.051, 8.194], [-12.332, 3.051, 8.194], [-6.166, 0.0, 8.194], [-12.332, 0.0, 8.194], [-3.083, 1.526, 8.194], [-9.249, 1.526, 8.194], [-3.083, 4.577, 8.194], [-9.249, -1.526, 8.194], [-4.987, 1.526, 8.104], [-11.152, 1.526, 8.104], [-4.987, 4.577, 8.104], [-11.152, -1.526, 8.104], [-1.179, 1.526, 8.104], [-7.345, 1.526, 8.104], [-1.179, 4.577, 8.104], [-7.345, -1.526, 8.104], [-3.083, 3.051, 7.0], [-9.249, 3.051, 7.0], [-3.083, 0.0, 7.0], [-9.249, 0.0, 7.0]]}, "structure_after_dft": {"cell_A": [[0.0, 6.103, 0.0], [-12.331, -3.051, 0.0], [0.0, 0.0, 30.92]], "symbols": ["Pt", "S", "S", "Pt", "S", "S", "Pt", "S", "S", "Pt", "S", "S", "Pt", "S", "S", "Pt", "S", "S", "Pt", "S", "S", "O", "O", "O", "O", "O", "O", "O", "O", "O", "O", "O", "O", "Ir", "Ir", "Ir", "Ir", "Ir", "Ir", "Ir", "Ir", "O", "O", "O", "O", "O", "O", "O", "O", "O", "O", "O", "O", "O", "O", "O", "O", "Ir", "Ir", "Ir", "Ir", "Ir", "Ir", "Ir", "Ir", "O", "O", "O", "O", "O", "O", "O", "O", "O", "O", "O", "O", "O", "O", "O", "O", "Ir", "Ir", "Ir", "Ir", "Ir", "Ir", "Ir", "Ir", "O", "O", "O", "O", "O", "O", "O", "O", "Ir", "Ir", "Ir", "Ir", "Ir", "Ir", "Ir", "Ir", "O", "O", "O", "O", "O", "O", "O", "O", "O", "O", "O", "O"], "positions_A": [[-17.217, 3.745, 22.519], [-17.229, 5.777, 23.778], [-15.449, 4.769, 21.241], [-13.685, 3.744, 22.524], [-13.674, 5.777, 23.782], [-11.894, 4.757, 21.343], [-15.451, 6.798, 22.541], [-15.453, 8.826, 23.769], [-13.711, 7.813, 21.291], [-10.165, 3.743, 22.573], [-10.194, 5.775, 23.813], [-8.431, 4.768, 21.291], [-11.93, 6.794, 22.533], [-11.948, 8.837, 23.793], [-10.14, 7.818, 21.294], [-6.64, 3.743, 22.529], [-6.621, 5.785, 23.789], [-4.856, 4.762, 21.291], [-8.406, 6.795, 22.572], [-8.375, 8.826, 23.811], [-6.68, 7.808, 21.337], [0.019, -0.008, 19.106], [-6.19, -0.007, 19.105], [-0.035, 3.062, 19.095], [-6.13, 3.061, 19.096], [-1.891, 4.573, 17.915], [-8.055, -1.535, 17.9], [-1.892, 1.517, 17.905], [-8.057, 1.524, 17.928], [-10.443, 1.517, 17.902], [-4.276, 4.573, 17.918], [-10.442, -1.528, 17.93], [-4.276, 1.517, 17.905], [-3.084, -0.006, 17.853], [-9.245, -0.008, 17.859], [-3.084, 3.041, 17.863], [-9.253, 3.044, 17.858], [-0.001, 4.576, 17.89], [-6.166, -1.526, 17.89], [-0.002, 1.525, 17.896], [-6.165, 1.525, 17.895], [0.0, 0.0, 16.62], [-6.166, 0.0, 16.62], [0.0, 3.051, 16.62], [-6.166, 3.051, 16.62], [-9.249, 3.051, 15.924], [-3.083, 0.0, 15.924], [-9.249, 0.0, 15.924], [-3.083, 3.051, 15.924], [-11.152, 1.526, 14.669], [-4.987, 4.577, 14.669], [-11.152, -1.526, 14.669], [-4.987, 1.526, 14.669], [-7.345, 1.526, 14.669], [-1.179, 4.577, 14.669], [-7.345, -1.526, 14.669], [-1.179, 1.526, 14.669], [0.0, 0.0, 14.666], [-6.166, 0.0, 14.666], [0.0, 3.051, 14.666], [-6.166, 3.051, 14.666], [-9.249, 1.526, 14.666], [-3.083, 4.577, 14.666], [-9.249, -1.526, 14.666], [-3.083, 1.526, 14.666], [-9.249, 3.051, 13.395], [-3.083, 0.0, 13.395], [-9.249, 0.0, 13.395], [-3.083, 3.051, 13.395], [-6.166, 3.051, 12.699], [-12.332, 3.051, 12.699], [-6.166, 0.0, 12.699], [-12.332, 0.0, 12.699], [-8.07, 1.526, 11.424], [-1.904, 4.577, 11.424], [-8.07, -1.526, 11.424], [-1.904, 1.526, 11.424], [-4.262, 1.526, 11.424], [-10.428, 1.526, 11.424], [-4.262, 4.577, 11.424], [-10.428, -1.526, 11.424], [-9.249, 3.051, 11.427], [-3.083, 0.0, 11.427], [-9.249, 0.0, 11.427], [-3.083, 3.051, 11.427], [-6.166, 1.526, 11.427], [-12.332, 1.526, 11.427], [-6.166, 4.577, 11.427], [-12.332, -1.526, 11.427], [-6.166, 3.051, 10.16], [-12.332, 3.051, 10.16], [-6.166, 0.0, 10.16], [-12.332, 0.0, 10.16], [-3.083, 3.051, 9.483], [-9.249, 3.051, 9.483], [-3.083, 0.0, 9.483], [-9.249, 0.0, 9.483], [-6.166, 3.051, 8.22], [-12.332, 3.051, 8.22], [-6.166, 0.0, 8.22], [-12.332, 0.0, 8.22], [-3.083, 1.526, 8.22], [-9.249, 1.526, 8.22], [-3.083, 4.577, 8.22], [-9.249, -1.526, 8.22], [-4.987, 1.526, 8.151], [-11.152, 1.526, 8.151], [-4.987, 4.577, 8.151], [-11.152, -1.526, 8.151], [-1.179, 1.526, 8.151], [-7.345, 1.526, 8.151], [-1.179, 4.577, 8.151], [-7.345, -1.526, 8.151], [-3.083, 3.051, 7.011], [-9.249, 3.051, 7.011], [-3.083, 0.0, 7.011], [-9.249, 0.0, 7.011]]}}], "run_times": ["starting structure from the learned potential PET-MAD, 2 runs (93 to 117 atoms): 135 to 154 s each on 16 vCPUs (AMD EPYC).", "r²SCAN+rVV10 relaxation in our DFT code (93 atoms): 620 s on 16 vCPUs (AMD EPYC).", "r²SCAN+rVV10 single point in our DFT code, 2 runs (93 to 117 atoms): 137 to 153 s each on 60 vCPUs (AMD EPYC, Intel Xeon).", "r²SCAN+rVV10 single points on the whole and its two parts in our DFT code (93 atoms): 334 s on 16 vCPUs (AMD EPYC).", "r²SCAN+rVV10 relaxation in our DFT code (117 atoms): 453 s on 60 vCPUs (AMD EPYC).", "r²SCAN+rVV10 single points on the whole and its two parts in our DFT code (117 atoms): 365 s on 60 vCPUs (AMD EPYC)."]}